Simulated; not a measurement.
{"formula": "Rb3AuH4", "space_group": "Pmmn", "property": "elastic stiffness", "method": {"name": "r²SCAN, from the stresses under strains of about 1% with the atoms relaxed, at 0 K", "program": "dft", "known_error": "In our tests of r²SCAN on semiconductors and insulators without moments, the bulk modulus was typically 6% from the measured one (167 crystals), and the shear modulus 4%, mostly too high (57)."}, "notes": ["The constants are the independent ones, in Voigt's notation, with x along a and y in the plane of a and b.", "The first three moduli are a polycrystal's, as Hill's means of Reuss's and Voigt's bounds, and they give the sound speeds and the Debye temperature. The hydrostatic bulk modulus is a single crystal's, in the limit of zero pressure. The minimum conductivity is Cahill's estimate of what vibrations alone would carry in the same solid fully disordered, at high temperature, and isn't the crystal's.", "An elastically stable crystal can still have unstable vibrations.", "The values leave out spin–orbit coupling.", "The remaining notes are on the crystal's structure and ground state.", "The gap in r²SCAN is typically 20 to 30% too narrow, by our tests."], "caution": "Some of these results are doubtful; see the notes after them.", "values": {"bulk_modulus_GPa": 18.0, "shear_modulus_GPa": 8.4, "young_modulus_GPa": 21.9, "poisson_ratio": 0.3, "elastically_stable": true, "elastic_constants_GPa": {"C11": 31.5, "C12": 11.8, "C13": 8.6, "C22": 36.6, "C23": 11.9, "C33": 30.6, "C44": 12.7, "C55": 2.4, "C66": 13.9}, "density_g_per_cm3": 4.51, "hydrostatic_bulk_modulus_GPa": 17.9, "bulk_modulus_bounds_GPa": [17.9, 18.1], "shear_modulus_bounds_GPa": [6.6, 10.2], "universal_anisotropy_index": 2.7, "bulk_over_shear_modulus": 2.14, "young_moduli_along_x_y_z_GPa": [26.8, 29.5, 25.9], "linear_compressibilities_along_x_y_z_per_TPa": [20.8, 13.6, 21.5], "longitudinal_sound_speed_km_per_s": 2.54, "transverse_sound_speed_km_per_s": 1.37, "mean_sound_speed_km_per_s": 1.53, "debye_temperature_K": 165, "minimum_lattice_thermal_conductivity_W_per_m_K": 0.39}, "structure": {"origin_choice": 2, "cell": {"a": 6.034, "b": 9.015, "c": 6.187}, "sites": [["Rb", "2a", 0.25, 0.25, 0.1383], ["Rb", "4e", 0.25, -0.0012, 0.6884], ["Au", "2b", 0.25, 0.75, 0.2476], ["H", "4e", 0.25, 0.5706, 0.1623], ["H", "4f", 0.5221, 0.25, 0.5443]], "relaxed_in": "r²SCAN", "starting_structure": "a calculated one from the Alexandria database"}, "ground_state": {"method": "r²SCAN", "program": "dft", "energy_above_hull_meV_per_atom": 34, "magnetic_order": "none"}, "notes_on_the_results": {"notes": ["The crystal is so anisotropic that its polycrystal's shear modulus, and what follows from that, is only a rough guide."]}, "run_times": {"this_property": ["r²SCAN relaxation in a fixed cell for the elastic constants, 7 runs (16 atoms, 72 k-points): from 9 s to 26 s (both of those: 4 steps) on 16 vCPUs (Intel Xeon), summing to 1.7 min."]}}